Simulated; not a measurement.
{"formula": "KNdS2", "space_group": "R-3m", "property": "electronic permittivity and Born charges", "method": {"name": "HSE06 perturbation theory, with the ions held, on the structure from r²SCAN+rVV10", "program": "our DFT code", "known_error": "In our tests of HSE06 on 19 crystals without moments, the electronic permittivity was typically 2% from the measured one, and at worst 35% too low, but no tested crystal had 4f in the core."}, "notes": ["The indices and the reflectance, at normal incidence, hold well below the gap and above the vibrations, and the polarisability is by Clausius and Mossotti's relation. A single permittivity is a mean over directions, and the single index and the reflectance follow from the mean electronic permittivity. The principal indices are listed lowest first, and the birefringence is their spread.", "Tensors have x along a and y in the plane of a and b, and a Born tensor is that of the atom at its site's listed position, with a row for each direction of the field.", "The structure's stability wasn't tested in HSE06.", "The remaining notes are on the crystal's structure and ground state.", "Nd is calculated as trivalent, with its 4f electrons held in the core, so their moment and levels are left out. Its PAW file is pslibrary's, regenerated with an added f projector that was set by agreement with VASP.", "The gap in r²SCAN+rVV10 is usually too narrow, but the 4f levels that are left out, above all Pr's and Tb's, can really lie inside a wide gap, and make the real one narrower still."], "caution": "The crystal's structure or ground state is in some doubt; see the notes after the results.", "values": {"electronic_permittivity": 4.42, "refractive_index": 2.1, "principal_refractive_indices": [1.926, 2.184, 2.184], "birefringence": 0.258, "reflectance_below_the_gap": 0.126, "electronic_polarisability_Å3_per_formula_unit": 13.9, "electronic_permittivity_tensor": [[4.77, 0, 0], [0, 4.77, 0], [0, 0, 3.71]], "born_charges_e": [{"site": "K", "mean": 1.23, "tensor": [[1.02, 0, 0], [0, 1.02, 0], [0, 0, 1.65]]}, {"site": "Nd", "mean": 3.61, "tensor": [[4.39, 0, 0], [0, 4.39, 0], [0, 0, 2.04]]}, {"site": "S", "mean": -2.42, "tensor": [[-2.71, 0, 0], [0, -2.71, 0], [0, 0, -1.85]]}]}, "structure": {"cell": {"a": 4.17, "c": 21.857}, "sites": [["K", "3a", 0, 0, 0], ["Nd", "3b", 0, 0, 0.5], ["S", "6c", 0, 0, 0.237]], "relaxed_in": "r²SCAN+rVV10", "starting_structure": "a measured one from the Crystallography Open Database"}, "ground_state": {"method": "r²SCAN+rVV10", "program": "our DFT code", "energy_above_hull_meV_per_atom": 0, "magnetic_order_without_4f_moments": "none"}, "notes_on_the_results": {"notes": ["The field's first k-mesh was too coarse, so HSE06's response is from a finer one.", "The remaining notes are on the crystal's structure and ground state.", "Learned potentials relaxed some other structures of this formula and put them higher, and DFT didn't calculate them, so one may still be lower."]}, "run_times": {"this_property": ["Our DFT code, HSE06 single point (4 atoms, 25 k-points): 10 s on 16 vCPUs (Intel Xeon).", "Our DFT code, HSE06 DFPT permittivity and Born charges with their ground state, 2 runs (4 atoms): 48 s (25 k-points) and 4.8 min (108 k-points, 144-point k-mesh for the field's response in a reduced basis, 400-point k-mesh for the sum of the electric susceptibility, 3×3×3 k-mesh for the exact exchange in that response) on 16 vCPUs (Intel Xeon).", "Together these used 91 vCPU-minutes."]}}